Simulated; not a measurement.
{"subject": "A step of wet etching: the Sc–N bond of ScF₂(H₂O)–NHSc(OH)₂(H₂O), attacked in water by H₃PO₄, with 3 further water molecules", "context": "The cluster is a free molecule that stands for one site of ScN, with no lattice to hold it. A metal starts with at most four neighbours here, fewer than it has in many solids, and so may react far more easily than its film. Its levels include its uptake of water, which is taken to be fast, so they aren't like for like with a nonmetal's. It can take up only the case's own few waters, which it shares with any second metal, so it may still have too few. The etchant is met in hot phosphoric acid. Clusters and etchants are crossed systematically, so this needn't be a workable etch, and one step's rate isn't a film's etch rate.", "cluster_smiles": "[OH][Sc]([OH])(<-[OH2])[NH:2][Sc:1](<-[OH2])([F])[F]", "etchant_smiles": "[OH:3]P(O)(O)=O", "numbered_atoms": "1 is the centre, 2 leaves it, and 3 or an atom like it attacks. Protons on N, O, S and halogens are free to move, so the names are of the starting forms.", "total_charge": 0, "method": {"search": "A learned potential (OrbMol-v2), with a correction for the solvent that we fitted to DFT, searched at random for the complexes, intermediates and saddles, with protons passing directly or by way of the other molecules. It kept only paths on which the named etchant breaks the named bond, though a water may bind the centre too, and which leave the cluster's other bonds whole. So an attack by another of the molecules, on another bond or on a capping group may be faster. It also left out structures with a further bridge to a metal, which can be much lower. Most of that search ran on a quicker network that we taught to copy the potential, which then refined the lowest. A second search tried more of the waters on each metal, and other ways of sharing them and their protons, at the minima and saddles of the likelier paths, and a third did so again at those that then seemed to decide the barrier. DFT converged those that seemed clearly lower, and ωB97M-V chose among them. B3LYP-D4 binds each of a metal's ligands about 10 kJ/mol more weakly than ωB97M-V. That, and its liking for H₃O⁺, were then allowed for in choosing those forms, the paths and the side wells. All structures are closed shells, so no path by way of radicals, or of the solid's own electrons and holes, was searched.", "structures_and_vibrations": "B3LYP-D4 in PySCF, in a C-PCM continuum of water with SMD's radii (but at least 2 Å for metals), then converged the lowest candidates, followed each saddle downhill to both its ends by relaxations in short steps, and gave the vibrations, by differences of its forces. Its basis is def2-SVP on H to F, and def2-TZVP on heavier atoms without the main groups' f functions, with diffuse functions on N, chalcogens and halogens. Every structure, vibration and energy here is from DFT or beyond. ", "energies": "Final energies are single points by PySCF, in the def2-TZVPD basis with density fitting, in SMD's continuum of water at 25 °C, with SMD18's radii for Br and I and at least 2 Å for each metal. Elements past Kr have def2's scalar-relativistic core potentials, and there is no other relativity, no spin–orbit coupling and no counterpoise correction. The second continuum is C-PCM, with 1.2 times the van der Waals radii (1.32 Å for H, and at least 2.4 Å for metals) and no surface tensions. The values in a vacuum are on the same structures. There most ions with two or more negative charges don't bind their last electrons, which only the basis holds in. CCSD(T) is a composite estimate of its basis limit in a vacuum, with ωB97M-V's solvation energy added: Hartree–Fock in quadruple zeta, MP2's correlation extrapolated from triple and quadruple zeta (both by PySCF), and Psi4's DLPNO-CCSD(T) less its local MP2 in triple zeta, with its normal cut-offs, but for a tight one on pairs and looser ones on triples. The bases are jun-cc-pV(n+d)Z for H, B to F and Al to Cl, cc-pwCVnZ for the d block, and aug-cc-pwCVnZ less its highest diffuse shell for the heavier p block, with core potentials from Cu on. The d block's outer cores and the heavier p block's d shells are correlated, and other cores are frozen. On 14 small reactions of ours, the local approximation was 0.014 eV (0.6% of their mean size) from canonical CCSD(T) on average, and at most 0.04 eV (3%), and bound every complex a little too weakly.", "charges_and_bond_orders": "Charges, Wiberg's bond orders (both in intrinsic atomic orbitals) and frontier levels are ωB97M-V's in SMD. Atoms are numbered by their lines in that point's own structure, and angles are in degrees.", "free_energies": "A free energy adds to each method's energy the zero-point and thermal terms of a rigid rotor and harmonic oscillator, with Grimme's free-rotor entropy for soft modes, at 1 mol/L. Each state is the lowest arrangement that was found for it, with no symmetry number or entropy of conformers, so values are for one bond. Changes of conformer and of hydrogen bonds, the moves of protons away from an intermediate's centre or within the reactants' and products' complexes, and a metal's uptake of water are all taken to be fast.", "barriers_and_rates": "The barrier is the largest rise in free energy along the path, from the separate reactants, their complex, or any intermediate that is reached before that rise's top. B3LYP-D4, with estimated thermal terms, judges which minima off the path are so reached. But where such a minimum seemed deep enough to raise the barrier, and its way in lay within about 30 kJ/mol of that top, ωB97M-V at 25 °C settles it for all methods. Every method's barrier is along the path that is lowest by ωB97M-V, which needn't be its own lowest. Rates are Eyring's, with no tunnelling or recrossing. The continuum is that of pure water at 25 °C at every temperature, which is a rough stand-in for a hot or concentrated bath, and its own entropy is counted in the energy. Bringing molecules together costs a gas's entropy here, so a barrier from the separate reactants probably grows too fast with temperature, by roughly 15 kJ/mol in 100 K, and these rates give no reliable activation energy."}, "known_errors": "These calculations missed their check against measurements, in every method. On 31 measured rates of molecules in water, ωB97M-V's barriers are 13 kJ/mol (17%) off on average, which is over a hundredfold in rate. It orders 49 of 53 clearly different pairs of molecules' rates rightly, but its differences are about as far off as the measured ones are large. Against 19 etch rates of Si, Ge and their compounds, each taken as one site's barrier, it's 27 kJ/mol (30%) off, and orders only 16 of 21 clear pairs rightly, so it doesn't predict selectivities. Its 22 activation energies are 30 kJ/mol (51%) too low on average. No molecule tested an oxidation, fluoride's attack on Si, or any bond of Si or Ge but Si–O, and nothing tested HfO₂, ZrO₂, a low-k film or any III–V compound but AlN. For metals, ωB97M-V's barriers are 15 kJ/mol (29%) too low on average for eight exchanges on dissolved Al and Ga. Against nine etch rates of metals' oxides they are 44 (54%) too low, and order only 8 of 14 clear pairs rightly. In our own tests, three new searches in place of the one, with an earlier and less thorough way of following them up, moved 102 barriers by 4 kJ/mol (6%) on average, 13 of them by over 10, and by at most 26. Converging and vibrating the structures again in a triple-zeta basis on every atom moved 21 smaller cases' barriers by 1.2 kJ/mol (1.4%) on average, and by at most 4. The forces leave out the grid's response. Adding it, on a finer grid, moved 34 structures' free energies by 0.3 kJ/mol on average (0.4% of a typical barrier), and by at most 3.", "separate_reactants": {"about": "The zero of every level is the cluster alone at 1 mol/L, and the etchant together with its waters at 1 mol/L, each in the continuum. The cluster's form has NH₂(Sc)(Sc) and OH(Sc) in place of the named form's NH(Sc)(Sc) and OH₂(Sc), since none was found that is clearly lower by ωB97M-V. Its metal has taken up no more water there, so the other levels include any that it then binds.", "cluster": {"centre": "Sc6", "centre's_charge": 1.55, "centre's_neighbours": [{"atoms": "Sc6–N5", "group": "NH₂(Sc), which leaves", "length_ang": 2.152, "bond_order": 0.49, "charge": -1.04, "hydrogen_bonds_accepted": 0}, {"atoms": "Sc6–O7", "group": "OH", "length_ang": 1.992, "bond_order": 0.63, "charge": -0.88, "hydrogen_bonds_accepted": 1, "angle_from_the_leaving_atom": 104}, {"atoms": "Sc6–F8", "group": "F", "length_ang": 1.918, "bond_order": 0.66, "charge": -0.62, "hydrogen_bonds_accepted": 0, "angle_from_the_leaving_atom": 110}, {"atoms": "Sc6–F9", "group": "F", "length_ang": 1.91, "bond_order": 0.67, "charge": -0.62, "hydrogen_bonds_accepted": 0, "angle_from_the_leaving_atom": 107}], "highest_filled_eV": -10.775, "lowest_empty_eV": 0.477}, "etchant_with_its_waters": {"molecules": "H₃PO₄ + 3 H₂O", "highest_filled_eV": -11.023, "imaginary_modes_counted_as_real_per_cm": ["14i"]}}, "mechanism": "binding first: the metal takes a new group, beside its waters or in place of one, and the bond breaks afterwards", "lowest_path_found": [{"point": "the reactants' complex", "molecules": "Sc₂H₁₅NO₇F₂²⁺ + HPO₄²⁻", "free_energy_at_25_C_kJ_per_mol": {"ωB97M-V": -124.0, "PBE0-D3(BJ)": -111.9, "r²SCAN-D4": -124.1, "LC-ωPBE-D3(BJ)": -120.4, "ωB97M-V in C-PCM": -131.5}, "energy_without_thermal_terms_by_ωB97M-V_kJ_per_mol": -201.4, "centre": "Sc6", "centre's_charge": 1.42, "centre's_neighbours": [{"atoms": "Sc6–N5", "group": "NH₂(Sc), which leaves", "length_ang": 2.201, "bond_order": 0.46, "charge": -1.0, "hydrogen_bonds_accepted": 0}, {"atoms": "Sc6–O3", "group": "OH₂", "length_ang": 2.269, "bond_order": 0.29, "charge": -0.7, "hydrogen_bonds_accepted": 0, "angle_from_the_leaving_atom": 178}, {"atoms": "Sc6–F8", "group": "F", "length_ang": 1.989, "bond_order": 0.53, "charge": -0.6, "hydrogen_bonds_accepted": 1, "angle_from_the_leaving_atom": 88}, {"atoms": "Sc6–F9", "group": "F", "length_ang": 1.932, "bond_order": 0.66, "charge": -0.61, "hydrogen_bonds_accepted": 0, "angle_from_the_leaving_atom": 97}, {"atoms": "Sc6–O15", "group": "OH₂", "length_ang": 2.166, "bond_order": 0.36, "charge": -0.74, "hydrogen_bonds_accepted": 0, "angle_from_the_leaving_atom": 90}, {"atoms": "Sc6–O16", "group": "OH₂", "length_ang": 2.192, "bond_order": 0.32, "charge": -0.73, "hydrogen_bonds_accepted": 0, "angle_from_the_leaving_atom": 97}]}, {"point": "saddle 1", "what": "Between the two ends of its descents, Sc6–O12 forms.", "unstable_mode_per_cm": "84i", "that_mode_mostly_changes": ["Sc6–O12"], "free_energy_at_25_C_kJ_per_mol": {"ωB97M-V": -112.7, "PBE0-D3(BJ)": -99.5, "r²SCAN-D4": -112.6, "LC-ωPBE-D3(BJ)": -108.8, "ωB97M-V in C-PCM": -126.1}, "energy_without_thermal_terms_by_ωB97M-V_kJ_per_mol": -198.0, "centre": "Sc6", "centre's_charge": 1.49, "centre's_neighbours": [{"atoms": "Sc6–N5", "group": "NH₂(Sc), which leaves", "length_ang": 2.156, "bond_order": 0.5, "charge": -1.0, "hydrogen_bonds_accepted": 0}, {"atoms": "Sc6–O7", "group": "OH₂", "length_ang": 2.189, "bond_order": 0.33, "charge": -0.74, "hydrogen_bonds_accepted": 0, "angle_from_the_leaving_atom": 135}, {"atoms": "Sc6–F8", "group": "F", "length_ang": 1.976, "bond_order": 0.55, "charge": -0.59, "hydrogen_bonds_accepted": 1, "angle_from_the_leaving_atom": 94}, {"atoms": "Sc6–F9", "group": "F", "length_ang": 1.903, "bond_order": 0.71, "charge": -0.59, "hydrogen_bonds_accepted": 0, "angle_from_the_leaving_atom": 107}, {"atoms": "Sc6–O12", "group": "O(P)", "length_ang": 3.077, "bond_order": 0.07, "charge": -1.01, "hydrogen_bonds_accepted": 2, "angle_from_the_leaving_atom": 81}, {"atoms": "Sc6–O15", "group": "OH₂", "length_ang": 2.185, "bond_order": 0.34, "charge": -0.75, "hydrogen_bonds_accepted": 0, "angle_from_the_leaving_atom": 92}]}, {"point": "intermediate 1", "what": "an intermediate with the bond whole, and a new group other than water on the metal", "molecules": "Sc₂H₁₆PNO₁₁F₂", "free_energy_at_25_C_kJ_per_mol": {"ωB97M-V": -157.8, "PBE0-D3(BJ)": -131.3, "r²SCAN-D4": -149.0, "LC-ωPBE-D3(BJ)": -147.4, "ωB97M-V in C-PCM": -175.2}, "energy_without_thermal_terms_by_ωB97M-V_kJ_per_mol": -245.7, "centre": "Sc6", "centre's_charge": 1.39, "centre's_neighbours": [{"atoms": "Sc6–N5", "group": "NH₂(Sc), which leaves", "length_ang": 2.195, "bond_order": 0.47, "charge": -0.99, "hydrogen_bonds_accepted": 0}, {"atoms": "Sc6–O7", "group": "OH₂", "length_ang": 2.279, "bond_order": 0.28, "charge": -0.7, "hydrogen_bonds_accepted": 0, "angle_from_the_leaving_atom": 173}, {"atoms": "Sc6–F8", "group": "F", "length_ang": 1.993, "bond_order": 0.53, "charge": -0.6, "hydrogen_bonds_accepted": 1, "angle_from_the_leaving_atom": 92}, {"atoms": "Sc6–F9", "group": "F", "length_ang": 1.948, "bond_order": 0.63, "charge": -0.63, "hydrogen_bonds_accepted": 0, "angle_from_the_leaving_atom": 99}, {"atoms": "Sc6–O12", "group": "O(P)", "length_ang": 2.117, "bond_order": 0.42, "charge": -0.99, "hydrogen_bonds_accepted": 1, "angle_from_the_leaving_atom": 90}, {"atoms": "Sc6–O15", "group": "OH₂", "length_ang": 2.231, "bond_order": 0.31, "charge": -0.74, "hydrogen_bonds_accepted": 0, "angle_from_the_leaving_atom": 92}]}, {"point": "saddle 2", "what": "Between the two ends of its descents, Sc6–N5 breaks and H24 moves from O7 to N5.", "unstable_mode_per_cm": "225i", "that_mode_mostly_changes": ["N5–H24"], "free_energy_at_25_C_kJ_per_mol": {"ωB97M-V": -97.1, "PBE0-D3(BJ)": -80.3, "r²SCAN-D4": -100.0, "LC-ωPBE-D3(BJ)": -89.6, "ωB97M-V in C-PCM": -108.8}, "energy_without_thermal_terms_by_ωB97M-V_kJ_per_mol": -184.3, "centre": "Sc6", "centre's_charge": 1.46, "centre's_neighbours": [{"atoms": "Sc6–N5", "group": "NH₂(Sc), which leaves", "length_ang": 2.883, "bond_order": 0.11, "charge": -0.99, "hydrogen_bonds_accepted": 1}, {"atoms": "Sc6–O7", "group": "OH₂", "length_ang": 2.17, "bond_order": 0.34, "charge": -0.77, "hydrogen_bonds_accepted": 0, "angle_from_the_leaving_atom": 60}, {"atoms": "Sc6–F8", "group": "F", "length_ang": 1.904, "bond_order": 0.72, "charge": -0.58, "hydrogen_bonds_accepted": 0, "angle_from_the_leaving_atom": 169}, {"atoms": "Sc6–F9", "group": "F", "length_ang": 1.968, "bond_order": 0.56, "charge": -0.59, "hydrogen_bonds_accepted": 1, "angle_from_the_leaving_atom": 87}, {"atoms": "Sc6–O12", "group": "O(P)", "length_ang": 2.044, "bond_order": 0.51, "charge": -0.97, "hydrogen_bonds_accepted": 1, "angle_from_the_leaving_atom": 79}, {"atoms": "Sc6–O16", "group": "OH₂", "length_ang": 2.204, "bond_order": 0.32, "charge": -0.75, "hydrogen_bonds_accepted": 0, "angle_from_the_leaving_atom": 82}], "other_changing_bonds": [{"atoms": "N5–H24", "length_ang": 1.554, "bond_order": 0.23}, {"atoms": "O7–H24", "length_ang": 1.066, "bond_order": 0.58}]}, {"point": "the products' complex", "molecules": "ScH₅PO₆F₂⁻ + ScH₁₁NO₅⁺", "free_energy_at_25_C_kJ_per_mol": {"ωB97M-V": -199.3, "PBE0-D3(BJ)": -182.2, "r²SCAN-D4": -199.7, "LC-ωPBE-D3(BJ)": -193.6, "ωB97M-V in C-PCM": -213.6}, "energy_without_thermal_terms_by_ωB97M-V_kJ_per_mol": -293.9, "centre": "Sc6", "centre's_charge": 1.5, "centre's_neighbours": [{"atoms": "Sc6–N5", "group": "NH₃(Sc), which leaves", "length_ang": 6.279, "bond_order": 0, "charge": -0.81, "hydrogen_bonds_accepted": 0}, {"atoms": "Sc6–O7", "group": "OH₂", "length_ang": 2.145, "bond_order": 0.4, "charge": -0.72, "hydrogen_bonds_accepted": 0}, {"atoms": "Sc6–F8", "group": "F", "length_ang": 1.936, "bond_order": 0.59, "charge": -0.61, "hydrogen_bonds_accepted": 1}, {"atoms": "Sc6–F9", "group": "F", "length_ang": 1.916, "bond_order": 0.67, "charge": -0.61, "hydrogen_bonds_accepted": 0}, {"atoms": "Sc6–O14", "group": "O(P)", "length_ang": 2.044, "bond_order": 0.5, "charge": -0.98, "hydrogen_bonds_accepted": 1}, {"atoms": "Sc6–O15", "group": "OH₂", "length_ang": 2.198, "bond_order": 0.34, "charge": -0.73, "hydrogen_bonds_accepted": 0}], "imaginary_modes_counted_as_real_per_cm": ["54i"]}], "barrier": {"at_25_C_kJ_per_mol": {"ωB97M-V": 61.0, "PBE0-D3(BJ)": 56.0, "r²SCAN-D4": 53.2, "LC-ωPBE-D3(BJ)": 60.1, "ωB97M-V in C-PCM": 66.4}, "range_over_the_methods_kJ_per_mol": 13.2, "that_range_as_percent_of_ωB97M-V's_barrier": 22, "by_ωB97M-V_it_runs": "from intermediate 2, a side well that is reached more easily than that top, to saddle 2", "its_parts_by_ωB97M-V_kJ_per_mol": {"energy_in_a_vacuum": -65.5, "the_continuum": 131.5, "zero_point_energy": -6.7, "thermal_enthalpy": -1.5, "minus_T_times_entropy": 3.2}, "the_same_rise_by_the_structures'_B3LYP-D4_kJ_per_mol": 57.1}, "rates": [{"celsius": 25, "barrier_by_ωB97M-V_kJ_per_mol": 61.0, "log10_of_the_rate_per_second_with_1_mol_per_L_of_etchant": {"ωB97M-V": 2.1, "PBE0-D3(BJ)": 3.0, "r²SCAN-D4": 3.5, "LC-ωPBE-D3(BJ)": 2.3, "ωB97M-V in C-PCM": 1.2}}, {"celsius": 80, "barrier_by_ωB97M-V_kJ_per_mol": 62.0, "log10_of_the_rate_per_second_with_1_mol_per_L_of_etchant": {"ωB97M-V": 3.7, "PBE0-D3(BJ)": 4.5, "r²SCAN-D4": 4.9, "LC-ωPBE-D3(BJ)": 3.9, "ωB97M-V in C-PCM": 2.8}}, {"celsius": 160, "barrier_by_ωB97M-V_kJ_per_mol": 64.1, "log10_of_the_rate_per_second_with_1_mol_per_L_of_etchant": {"ωB97M-V": 5.2, "PBE0-D3(BJ)": 6.1, "r²SCAN-D4": 6.4, "LC-ωPBE-D3(BJ)": 5.6, "ωB97M-V in C-PCM": 4.5}}], "another_path": {"mechanism": "binding first: the metal takes a new group, beside its waters or in place of one, and the bond breaks afterwards", "points": ["the reactants' complex", "saddle 1", "intermediate 1", {"point": "saddle 3", "what": "Between the two ends of its descents, Sc6–O12 forms.", "unstable_mode_per_cm": "91i", "that_mode_mostly_changes": ["Sc6–O12"], "free_energy_at_25_C_kJ_per_mol": {"ωB97M-V": -134.9, "PBE0-D3(BJ)": -117.6, "r²SCAN-D4": -131.3, "LC-ωPBE-D3(BJ)": -128.3, "ωB97M-V in C-PCM": -152.3}, "energy_without_thermal_terms_by_ωB97M-V_kJ_per_mol": -225.9, "centre": "Sc6", "centre's_charge": 1.43, "centre's_neighbours": [{"atoms": "Sc6–N5", "group": "NH₂(Sc), which leaves", "length_ang": 2.197, "bond_order": 0.46, "charge": -0.99, "hydrogen_bonds_accepted": 0}, {"atoms": "Sc6–O7", "group": "OH₂", "length_ang": 2.241, "bond_order": 0.31, "charge": -0.73, "hydrogen_bonds_accepted": 0, "angle_from_the_leaving_atom": 170}, {"atoms": "Sc6–F8", "group": "F", "length_ang": 1.91, "bond_order": 0.7, "charge": -0.6, "hydrogen_bonds_accepted": 0, "angle_from_the_leaving_atom": 99}, {"atoms": "Sc6–F9", "group": "F", "length_ang": 1.981, "bond_order": 0.52, "charge": -0.61, "hydrogen_bonds_accepted": 1, "angle_from_the_leaving_atom": 89}, {"atoms": "Sc6–O12", "group": "O(P)", "length_ang": 2.986, "bond_order": 0.07, "charge": -1.01, "hydrogen_bonds_accepted": 2, "angle_from_the_leaving_atom": 90}, {"atoms": "Sc6–O13", "group": "O(P)", "length_ang": 2.064, "bond_order": 0.5, "charge": -1.0, "hydrogen_bonds_accepted": 0, "angle_from_the_leaving_atom": 89}]}, {"point": "intermediate 2", "what": "an intermediate with the bond whole, and a new group other than water on the metal", "molecules": "Sc₂H₁₄PNO₁₀F₂ + H₂O", "free_energy_at_25_C_kJ_per_mol": {"ωB97M-V": -158.1, "PBE0-D3(BJ)": -136.3, "r²SCAN-D4": -153.2, "LC-ωPBE-D3(BJ)": -149.8, "ωB97M-V in C-PCM": -168.3}, "energy_without_thermal_terms_by_ωB97M-V_kJ_per_mol": -250.4, "centre": "Sc6", "centre's_charge": 1.37, "centre's_neighbours": [{"atoms": "Sc6–N5", "group": "NH₂(Sc), which leaves", "length_ang": 2.229, "bond_order": 0.43, "charge": -0.98, "hydrogen_bonds_accepted": 0}, {"atoms": "Sc6–O7", "group": "OH₂", "length_ang": 2.243, "bond_order": 0.32, "charge": -0.73, "hydrogen_bonds_accepted": 0, "angle_from_the_leaving_atom": 177}, {"atoms": "Sc6–F8", "group": "F", "length_ang": 1.944, "bond_order": 0.64, "charge": -0.63, "hydrogen_bonds_accepted": 0, "angle_from_the_leaving_atom": 94}, {"atoms": "Sc6–F9", "group": "F", "length_ang": 1.996, "bond_order": 0.51, "charge": -0.61, "hydrogen_bonds_accepted": 1, "angle_from_the_leaving_atom": 87}, {"atoms": "Sc6–O12", "group": "O(P)", "length_ang": 2.223, "bond_order": 0.32, "charge": -1.01, "hydrogen_bonds_accepted": 1, "angle_from_the_leaving_atom": 96}, {"atoms": "Sc6–O13", "group": "O(P)", "length_ang": 2.156, "bond_order": 0.41, "charge": -1.04, "hydrogen_bonds_accepted": 0, "angle_from_the_leaving_atom": 89}], "imaginary_modes_counted_as_real_per_cm": ["46i"]}, {"point": "saddle 4", "what": "Between the two ends of its descents, Sc6–N5 breaks and H24 moves from O7 to N5.", "unstable_mode_per_cm": "577i", "that_mode_mostly_changes": ["N5–H24", "O7–H24"], "free_energy_at_25_C_kJ_per_mol": {"ωB97M-V": -93.9, "PBE0-D3(BJ)": -79.9, "r²SCAN-D4": -99.4, "LC-ωPBE-D3(BJ)": -86.9, "ωB97M-V in C-PCM": -111.0}, "energy_without_thermal_terms_by_ωB97M-V_kJ_per_mol": -183.1, "centre": "Sc6", "centre's_charge": 1.43, "centre's_neighbours": [{"atoms": "Sc6–N5", "group": "NH₂(Sc), which leaves", "length_ang": 2.794, "bond_order": 0.13, "charge": -0.97, "hydrogen_bonds_accepted": 1}, {"atoms": "Sc6–O7", "group": "OH₂", "length_ang": 2.133, "bond_order": 0.38, "charge": -0.79, "hydrogen_bonds_accepted": 0, "angle_from_the_leaving_atom": 60}, {"atoms": "Sc6–F8", "group": "F", "length_ang": 1.966, "bond_order": 0.55, "charge": -0.59, "hydrogen_bonds_accepted": 1, "angle_from_the_leaving_atom": 84}, {"atoms": "Sc6–F9", "group": "F", "length_ang": 1.903, "bond_order": 0.71, "charge": -0.58, "hydrogen_bonds_accepted": 0, "angle_from_the_leaving_atom": 162}, {"atoms": "Sc6–O12", "group": "O(P)", "length_ang": 2.145, "bond_order": 0.4, "charge": -0.99, "hydrogen_bonds_accepted": 1, "angle_from_the_leaving_atom": 93}, {"atoms": "Sc6–O13", "group": "O(P)", "length_ang": 2.173, "bond_order": 0.39, "charge": -1.04, "hydrogen_bonds_accepted": 0, "angle_from_the_leaving_atom": 78}], "other_changing_bonds": [{"atoms": "N5–H24", "length_ang": 1.455, "bond_order": 0.3}, {"atoms": "O7–H24", "length_ang": 1.108, "bond_order": 0.52}]}, "the products' complex"], "barrier_at_25_C_kJ_per_mol": {"ωB97M-V": 64.2, "PBE0-D3(BJ)": 56.4, "r²SCAN-D4": 53.9, "LC-ωPBE-D3(BJ)": 62.9, "ωB97M-V in C-PCM": 64.2}}, "net_reaction": {"about": "That bond's reaction with the neutral reagent, between separate molecules in the continuum with no explicit water, each at 1 mol/L but for water, which is pure. The form of [OH][Sc]([OH])(<-[OH2])[NH][Sc](<-[OH2])([F])[F] that is used has NH₂(Sc)(Sc) and OH(Sc) in place of the named form's NH(Sc)(Sc) and OH₂(Sc), since none was found that is clearly lower by ωB97M-V. The form of [NH2][Sc]([OH])([OH])<-[OH2] that is used has NH₃(Sc) and OH(Sc) in place of the named form's NH₂(Sc) and OH₂(Sc), since none was found that is clearly lower by ωB97M-V. Against eight measured equilibria, ωB97M-V's net reactions are 28 kJ/mol (109%) too favourable for the four in which HF replaces a borate's OH, and 6 (47%) off on average for the rest.", "smiles": "O=P(O)(O)O + [OH][Sc]([OH])(<-[OH2])[NH][Sc](<-[OH2])([F])[F] >> O=P(O)(O)[O][Sc](<-[OH2])([F])[F] + [NH2][Sc]([OH])([OH])<-[OH2]", "free_energy_at_25_C_kJ_per_mol": {"ωB97M-V": -94.7, "PBE0-D3(BJ)": -90.4, "r²SCAN-D4": -93.0, "LC-ωPBE-D3(BJ)": -95.5, "CCSD(T)": -96.4, "ωB97M-V in C-PCM": -89.8}, "energy_without_thermal_terms_by_ωB97M-V_kJ_per_mol": -95.7}, "other_saddles_or_held_points": {"about": "These are the structures' own B3LYP-D4 energies, with no thermal terms, above the reactants' complex. None is on the paths above.", "list": [{"between": ["intermediate 2", "a side reaction's product"], "is_a_saddle": true, "energy_kJ_per_mol": -15.7, "changing_bonds_ang": ["Sc–O 3.07"]}]}, "starts_in_the_search": 9840, "series": ["MF₂(H₂O)–NHM(OH)₂(H₂O), in which what changes is the element M", "ScF₂(H₂O)–NHSc(OH)₂(H₂O) with each etchant"], "structures_ang": {"the separate cluster": ["O -0.539 1.293 -2.183", "Sc 0.206 -0.291 -1.379", "O 0.479 -1.817 -2.525", "O 1.953 0.216 -0.275", "N -1.124 -0.804 0.246", "Sc -0.887 0.396 2.017", "O 1.046 0.877 2.007", "F -1.377 -0.634 3.559", "F -2.022 1.917 1.810", "H -0.835 1.536 -3.070", "H 0.369 -1.975 -3.472", "H 2.707 -0.392 -0.223", "H 1.711 0.511 0.684", "H -0.991 -1.793 0.490", "H -2.097 -0.730 -0.074", "H 1.401 1.692 2.391"], "the reactants' complex": ["O 1.652 3.680 -0.687", "Sc 0.766 1.974 -0.592", "O 1.501 -3.614 0.750", "O -0.978 2.588 0.483", "N 1.453 0.841 1.101", "Sc 1.505 -1.355 0.958", "O -0.685 1.472 -2.097", "F 2.964 -1.179 -0.383", "F 2.534 -1.665 2.564", "O -3.120 1.238 0.460", "P -3.057 -0.216 0.024", "O -2.749 -1.208 1.137", "O -4.573 -0.512 -0.491", "O -2.121 -0.427 -1.181", "O -0.372 -1.475 2.032", "O 0.179 -1.529 -0.779", "O 2.291 0.919 -1.753", "H 1.245 4.558 -0.690", "H 1.263 -4.009 -0.105", "H -1.851 2.036 0.481", "H -0.872 2.953 1.374", "H 0.920 1.102 1.936", "H -0.365 1.213 -2.975", "H -1.333 0.740 -1.788", "H -1.317 -1.355 1.656", "H 0.591 -1.534 -1.656", "H -0.742 -1.124 -0.899", "H -4.705 -1.432 -0.771", "H 2.251 -4.131 1.084", "H 2.665 0.100 -1.324", "H -0.397 -1.191 2.958", "H 2.419 1.127 1.296", "H 3.036 1.417 -2.124"], "saddle 1": ["O 2.585 2.677 0.268", "Sc 1.222 1.506 -0.461", "O -0.313 0.518 -1.692", "O -0.485 2.432 0.456", "N 1.243 -0.076 1.066", "Sc 0.853 -2.159 0.668", "O -0.794 -3.261 -0.261", "F 1.775 -2.141 -1.079", "F 2.180 -3.154 1.601", "O -2.611 -0.923 2.162", "P -2.775 -0.314 0.781", "O -1.827 -0.958 -0.249", "O -4.293 -0.734 0.363", "O -2.695 1.204 0.728", "O -0.479 -2.305 2.394", "O 1.131 2.897 -2.238", "O 2.584 0.248 -1.649", "H 3.020 3.490 -0.018", "H -0.040 0.016 -2.474", "H -0.353 2.971 1.250", "H -1.375 1.927 0.575", "H 0.616 0.221 1.821", "H -1.422 -2.469 -0.353", "H -0.652 -3.619 -1.152", "H -0.088 -2.126 3.263", "H 0.331 2.927 -2.788", "H 1.427 3.815 -2.140", "H -4.569 -0.357 -0.489", "H -0.942 -0.080 -1.159", "H 2.375 -0.717 -1.524", "H -1.347 -1.762 2.343", "H 2.183 -0.046 1.480", "H 3.536 0.352 -1.493"], "intermediate 1": ["O 2.771 2.730 0.282", "Sc 1.300 1.676 -0.416", "O -0.405 0.947 -1.662", "O -0.337 2.577 0.659", "N 1.346 0.020 1.008", "Sc 0.334 -1.866 0.518", "O -0.955 -3.665 -0.023", "F 1.112 -1.875 -1.317", "F 1.635 -3.123 1.243", "O -2.874 -0.857 2.106", "P -2.655 -0.175 0.770", "O -1.426 -0.790 0.043", "O -3.933 -0.479 -0.186", "O -2.581 1.336 0.799", "O -0.582 -1.981 2.549", "O 1.214 3.193 -2.090", "O 2.419 0.316 -1.743", "H 3.182 3.553 -0.013", "H -0.194 0.556 -2.524", "H -1.227 2.080 0.728", "H -0.159 2.965 1.529", "H 0.965 0.353 1.900", "H -1.702 -3.512 -0.624", "H -0.527 -4.478 -0.335", "H -1.521 -1.611 2.516", "H 2.000 3.708 -2.331", "H 0.740 3.014 -2.917", "H -4.141 -1.425 -0.255", "H -0.884 0.244 -1.138", "H 2.015 -0.594 -1.677", "H -0.626 -2.850 2.974", "H 2.328 -0.201 1.206", "H 3.370 0.213 -1.580"], "saddle 2": ["O 1.710 0.257 1.041", "Sc 0.056 -1.165 1.578", "O -0.703 0.663 2.466", "O -1.029 -2.389 2.633", "N -1.256 -0.980 -0.127", "Sc 0.248 0.045 -2.363", "O -0.900 -1.785 -2.566", "F 0.988 0.564 -4.039", "F 1.733 -1.100 -1.765", "O 0.831 4.038 -0.737", "P -0.201 2.820 -0.458", "O 0.519 1.537 -0.992", "O -1.472 3.062 -1.244", "O -0.333 2.790 1.044", "O 1.632 -1.502 3.180", "O -1.678 1.024 -2.797", "O 1.194 -2.574 0.316", "H 1.976 0.878 1.736", "H -0.585 1.505 1.908", "H 0.959 4.221 -1.683", "H 2.576 -1.342 3.023", "H 1.984 -2.978 0.707", "H -1.612 0.667 2.800", "H -1.169 -1.592 -1.553", "H -0.867 -2.753 3.513", "H -1.714 -1.732 -3.091", "H -2.007 -1.649 0.081", "H -1.737 -0.075 -0.143", "H 1.581 -2.284 3.753", "H -1.899 1.229 -3.718", "H -1.716 1.892 -2.271", "H 1.401 0.816 0.281", "H 1.492 -2.109 -0.511"], "the products' complex": ["O 1.320 0.739 2.220", "Sc 1.857 0.840 0.277", "O 1.681 0.730 -1.976", "O -0.266 1.530 -0.040", "N 2.288 3.091 0.137", "Sc -2.218 -1.089 1.418", "O -0.408 -1.102 2.569", "F -2.280 0.826 1.692", "F -3.004 -2.364 2.613", "O -3.051 -1.275 -2.138", "P -1.569 -1.182 -1.860", "O -0.775 -2.307 -2.702", "O -0.900 0.120 -2.252", "O -1.290 -1.514 -0.354", "O -4.078 -1.087 0.246", "O 1.368 -1.307 0.016", "O 3.774 0.499 0.332", "H 2.016 0.657 2.888", "H 1.892 1.517 -2.501", "H -0.934 1.412 0.667", "H -0.653 1.104 -0.848", "H 1.438 3.660 0.138", "H 0.060 -1.936 2.731", "H 0.310 -0.365 2.448", "H -1.131 -3.204 -2.588", "H 1.778 -1.736 -0.751", "H 0.390 -1.468 -0.073", "H 2.863 3.416 0.919", "H 0.757 0.456 -2.235", "H 4.568 0.938 0.003", "H -3.846 -1.185 -0.733", "H 2.802 3.334 -0.715", "H -4.757 -1.749 0.451"], "saddle 3": ["O -2.358 -0.011 1.478", "Sc -0.335 0.348 2.177", "O -0.204 1.766 0.484", "O -0.408 -0.330 4.002", "N 0.206 -1.503 1.162", "Sc 1.247 -1.587 -0.772", "O 2.129 -1.337 -2.816", "F 2.123 -3.271 -0.556", "F 2.485 -0.176 -0.140", "O -1.898 -0.614 -3.459", "P -1.438 -0.616 -1.911", "O -0.517 0.597 -1.791", "O -0.580 -1.884 -1.687", "O -2.666 -0.585 -1.032", "O 1.280 1.010 -3.720", "O -0.963 2.307 3.096", "O 1.827 0.766 2.192", "H -2.495 -0.233 0.495", "H -0.323 1.339 -0.424", "H -0.541 0.135 4.838", "H 0.842 0.994 -4.584", "H 2.351 0.353 2.896", "H 0.577 2.336 0.423", "H 3.094 -1.412 -2.877", "H -2.576 -1.278 -3.668", "H 1.886 -0.475 -3.264", "H -0.611 -2.118 1.098", "H 0.835 -1.968 1.827", "H 0.546 0.946 -3.050", "H -1.323 3.040 2.572", "H -1.379 2.357 3.971", "H -3.029 0.649 1.710", "H 2.217 0.457 1.329"], "intermediate 2": ["O -1.851 -0.688 3.454", "Sc -0.526 -0.979 1.730", "O 0.862 -1.885 0.318", "O 1.052 0.007 2.451", "N -1.349 0.767 0.807", "Sc -0.833 1.172 -1.323", "O -0.371 1.499 -3.494", "F -2.163 2.574 -1.535", "F -1.818 -0.504 -1.772", "O 2.561 1.006 0.620", "P 1.932 1.333 -0.798", "O 1.113 0.098 -1.293", "O 0.814 2.396 -0.659", "O 3.072 1.722 -1.701", "O 2.174 1.806 -4.227", "O -0.434 -2.976 2.723", "O -2.057 -1.915 0.395", "H -2.185 0.199 3.668", "H 1.044 -1.173 -0.383", "H 1.931 0.632 1.339", "H 2.592 1.769 -3.321", "H -1.985 -2.868 0.234", "H 1.727 -2.139 0.675", "H 0.574 1.600 -3.810", "H 0.933 0.658 3.158", "H -0.886 2.184 -3.948", "H -1.082 1.602 1.335", "H -2.373 0.742 0.827", "H 2.516 1.031 -4.699", "H -0.038 -3.713 2.231", "H -1.199 -3.346 3.193", "H -1.696 -1.136 4.303", "H -2.053 -1.475 -0.499"], "saddle 4": ["O 1.594 -0.304 0.265", "Sc -0.294 -1.319 0.773", "O -0.620 0.420 2.044", "O -1.539 -2.577 1.595", "N -1.796 -0.514 -0.630", "Sc -0.401 0.840 -2.637", "O -2.348 0.066 -3.040", "F 0.566 -0.863 -2.810", "F 0.014 1.697 -4.285", "O 0.472 4.246 -0.954", "P -0.058 2.760 -0.653", "O 0.961 1.738 -1.245", "O -1.300 2.470 -1.516", "O -0.224 2.699 0.835", "O 2.986 -0.141 2.637", "O 0.342 -2.610 -0.889", "O 1.170 -2.150 2.285", "H 2.185 -0.071 1.014", "H -1.465 0.475 2.516", "H 0.587 4.443 -1.899", "H 2.770 0.562 3.270", "H 0.806 -2.582 3.072", "H -0.481 1.314 1.595", "H -2.277 -0.224 -1.973", "H -1.359 -3.208 2.305", "H -3.079 0.695 -3.141", "H -2.377 -1.361 -0.624", "H -2.337 0.170 -0.091", "H 3.944 -0.274 2.713", "H 0.477 -2.053 -1.702", "H -0.257 -3.328 -1.145", "H 1.457 0.519 -0.280", "H 1.879 -1.538 2.595"]}, "run_times": ["search by a learned potential (OrbMol-v2) plus a model of solvation (33 atoms): 1,001 s on 32 vCPUs (AMD EPYC).", "convergence of saddles, with the descents to their ends, by B3LYP-D4 in C-PCM water, in PySCF, 7 runs (33 atoms): 1,113 to 2,633 s each on 16 vCPUs (AMD EPYC, Intel Xeon).", "relaxation of the lowest candidates by B3LYP-D4 in C-PCM water, in PySCF, 9 runs (33 atoms): 717 to 1,445 s each on 16 vCPUs (AMD EPYC, Intel Xeon).", "search by a learned potential (OrbMol-v2) plus a model of solvation, 11 runs (11 to 33 atoms): 44 to 2,334 s each on 16 vCPUs (AMD EPYC, Intel Xeon).", "vibrations by B3LYP-D4 in C-PCM water, in PySCF, 20 runs (33 atoms): 776 to 1,418 s each on 32 vCPUs (AMD EPYC, Intel Xeon).", "def2-TZVPD single points in PySCF, in four functionals in SMD water, and in ωB97M-V also in C-PCM and a vacuum, 16 runs (33 atoms): 709 to 1,993 s each on 16 vCPUs (AMD EPYC, Intel Xeon).", "relaxation of the lowest candidates by B3LYP-D4 in C-PCM water, in PySCF, 2 runs (13 to 16 atoms): 238 to 419 s each on 8 vCPUs (AMD EPYC, Intel Xeon).", "vibrations by B3LYP-D4 in C-PCM water, in PySCF, 4 runs (13 to 17 atoms): 166 to 328 s each on 16 vCPUs (AMD EPYC).", "relaxation of the lowest candidates by B3LYP-D4 in C-PCM water, in PySCF, 4 runs (8 to 17 atoms): 66 to 276 s each on 4 vCPUs (AMD EPYC, Intel Xeon).", "def2-TZVPD single points in PySCF, in four functionals in SMD water, and in ωB97M-V also in C-PCM and a vacuum, 6 runs (8 to 17 atoms): 177 to 558 s each on 4 vCPUs (AMD EPYC, Intel Xeon).", "search by a learned potential (OrbMol-v2) plus a model of solvation (8 atoms): 161 s on 4 vCPUs (AMD EPYC).", "vibrations by B3LYP-D4 in C-PCM water, in PySCF, 2 runs (8 to 11 atoms): 79 to 174 s each on 4 vCPUs (AMD EPYC)."]}